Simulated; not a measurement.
{"series": "CHCHCHCHC* → CCHCHCHC* + H*, on the clean faces of conductors", "what_changes": "the face", "about": "These values are gathered from the members' own records, and the series may have further members that aren't given here. A pair of members is compared in the methods that have both. The methods disagree on it if two put it in opposite orders, each by more than any stated margin, and it's otherwise too close to tell if one is within that margin. Signs are counted likewise. A percentage is null where the mean size is within the margin. Agreement between methods doesn't show that they're right.", "quantities": [{"quantity": "the reaction's energy, in eV", "methods_and_checks": ["Plane-wave PAW DFT. rev-vdW-DF2 made the structures and vibrations, from starts that learned potentials proposed, and r²SCAN+rVV10, optB88-vdW and RPBE are single points on those structures. optB88-vdW is close kin to rev-vdW-DF2, so their agreement shows little, and RPBE has no dispersion, so it binds large fragments too weakly. A star marks what is adsorbed. Each fragment is alone in its cell on a clean face, where a film that grows is crowded and rough. Energies are electronic, with no zero-point energy unless they say so. Against 9 binding energies of H, O and small molecules on Ru, Rh and Ir, derived from measurements, the mean absolute error was 0.33 eV (29% of the mean size) in rev-vdW-DF2, 0.49 (43%) in r²SCAN+rVV10, 0.33 (29%) in optB88-vdW and 0.29 (25%) in RPBE. In rev-vdW-DF2, all of them were too strong. RPBE's error is mostly that of NH₃ and two alkanes, which it binds too weakly or not at all. In rev-vdW-DF2, 7 differences between them of over 0.2 eV (0.61 on average) were 25% off, and 100% had the right sign. So rev-vdW-DF2 missed our pass mark (0.2 eV and 25%, with differences under 50% off and 85% right in sign). Trends between faces are barely tested. No measured case had a halogen, a precursor or a large ligand, or was on Mo or a compound."], "members": [{"member": "Co(0001)", "rev-vdW-DF2": -0.33, "r²SCAN+rVV10": -0.3, "optB88-vdW": -0.4, "RPBE": -0.6}, {"member": "Ir(111)", "rev-vdW-DF2": -0.17, "r²SCAN+rVV10": -0.21, "optB88-vdW": -0.2, "RPBE": -0.25}, {"member": "Ir(211)", "rev-vdW-DF2": -0.28, "r²SCAN+rVV10": -0.33, "optB88-vdW": -0.19, "RPBE": -0.08}, {"member": "Mo₅Si₃(110)", "rev-vdW-DF2": -0.33, "r²SCAN+rVV10": -0.46, "optB88-vdW": -0.25, "RPBE": -0.17}, {"member": "NiSi(010)", "note": "CHCHCHCHC* moves an atom of the slab by 1.04 Å, so it doesn't simply lie on the face as that was cut. CCHCHCHC* moves an atom of the slab by 1.0 Å, so it doesn't simply lie on the face as that was cut.", "rev-vdW-DF2": 0.81, "r²SCAN+rVV10": 0.78, "optB88-vdW": 0.83, "RPBE": 0.84}, {"member": "Pt(111)", "rev-vdW-DF2": -0.16, "r²SCAN+rVV10": -0.11, "optB88-vdW": -0.2, "RPBE": -0.37}, {"member": "Rh(111)", "rev-vdW-DF2": -0.23, "r²SCAN+rVV10": -0.3, "optB88-vdW": -0.21, "RPBE": -0.27}, {"member": "Ru(0001)", "rev-vdW-DF2": -0.42, "r²SCAN+rVV10": -0.45, "optB88-vdW": -0.41, "RPBE": -0.42}, {"member": "Ru(10-11)", "rev-vdW-DF2": -0.31, "r²SCAN+rVV10": -0.36, "optB88-vdW": -0.3, "RPBE": -0.33}, {"member": "Ru(10-15)", "rev-vdW-DF2": -0.72, "r²SCAN+rVV10": -0.76, "optB88-vdW": -0.76, "RPBE": -0.76}, {"member": "RuAl(110)", "rev-vdW-DF2": -0.61, "r²SCAN+rVV10": -0.72, "optB88-vdW": -0.6, "RPBE": -0.6}, {"member": "hexagonal MoSi₂(10-11)", "rev-vdW-DF2": 0.29, "r²SCAN+rVV10": 0.27, "optB88-vdW": 0.24, "RPBE": 0.31}, {"member": "γ-TiAl(110)", "rev-vdW-DF2": -0.49, "r²SCAN+rVV10": -0.54, "optB88-vdW": -0.51, "RPBE": -0.41}, {"member": "θ-CuAl₂(001)", "rev-vdW-DF2": 0.18, "r²SCAN+rVV10": 0.23, "optB88-vdW": 0.1, "RPBE": 0.03}, {"member": "θ-CuAl₂(101)", "rev-vdW-DF2": 0.4, "r²SCAN+rVV10": 0.19, "optB88-vdW": 0.4, "RPBE": 0.52}], "agreement": {"margin": 0.05, "all methods but RPBE": {"on_each_member's_sign": {"agree": 15, "disagree": 0}, "on_each_pair's_order": {"agree": 83, "disagree": 3, "too_close_to_tell": 19}}, "all methods": {"on_each_member's_sign": {"agree": 14, "disagree": 0, "too_close_to_tell": 1}, "on_each_pair's_order": {"agree": 77, "disagree": 13, "too_close_to_tell": 15}}, "r²SCAN+rVV10 against rev-vdW-DF2": {"on_each_member's_sign": {"agree": 15, "disagree": 0}, "on_each_pair's_order": {"agree": 91, "disagree": 1, "too_close_to_tell": 13}, "mean_difference": -0.0467, "mean_absolute_difference_as_percent_of_the_mean_size": 16.8, "mean_absolute_difference_in_changes_between_members_as_percent_of_their_mean_size": 16.3}, "optB88-vdW against rev-vdW-DF2": {"on_each_member's_sign": {"agree": 15, "disagree": 0}, "on_each_pair's_order": {"agree": 89, "disagree": 0, "too_close_to_tell": 16}, "mean_difference": -0.006, "mean_absolute_difference_as_percent_of_the_mean_size": 9.9, "mean_absolute_difference_in_changes_between_members_as_percent_of_their_mean_size": 12.3}, "RPBE against rev-vdW-DF2": {"on_each_member's_sign": {"agree": 14, "disagree": 0, "too_close_to_tell": 1}, "on_each_pair's_order": {"agree": 83, "disagree": 8, "too_close_to_tell": 14}, "mean_difference": -0.0127, "mean_absolute_difference_as_percent_of_the_mean_size": 25.0, "mean_absolute_difference_in_changes_between_members_as_percent_of_their_mean_size": 32.8}}}, {"quantity": "the barrier, as the rise from the reactants to the highest of them, the top and the products, in eV", "methods_and_checks": ["Plane-wave PAW DFT. rev-vdW-DF2 made the structures and vibrations, from starts that learned potentials proposed, and r²SCAN+rVV10, optB88-vdW and RPBE are single points on those structures. optB88-vdW is close kin to rev-vdW-DF2, so their agreement shows little, and RPBE has no dispersion, so it binds large fragments too weakly. A star marks what is adsorbed. Each fragment is alone in its cell on a clean face, where a film that grows is crowded and rough. Energies are electronic, with no zero-point energy unless they say so. Against 15 barriers of small molecules on Ru, Rh, Ir and NiAl, derived from measurements (three are those of functionals that match molecular beams, one of them RPBE), the mean absolute error was 0.41 eV (46% of the mean size) in rev-vdW-DF2, 0.50 (55%) in r²SCAN+rVV10, 0.35 (39%) in optB88-vdW and 0.16 (18%) in RPBE. On average rev-vdW-DF2 put the 7 from the gas 0.56 eV (77%) too low, the 5 splittings on the surface 0.29 eV (31%) too low and the 3 recombinations 0.28 eV (22%) too high. In rev-vdW-DF2, 29 differences between them of over 0.2 eV (0.87 on average) were 58% off, and 86% had the right sign. So rev-vdW-DF2 missed our pass mark (0.2 eV and 25%, with differences under 50% off and 85% right in sign). RPBE met it. Trends between faces are barely tested. No measured case had a halogen, a precursor or a large ligand, or was on Mo or a silicide."], "members": [{"member": "Co(0001)", "rev-vdW-DF2": 0.26, "r²SCAN+rVV10": 0.42, "optB88-vdW": 0.25, "RPBE": 0.25}, {"member": "Ir(111)", "rev-vdW-DF2": 0.52, "r²SCAN+rVV10": 0.49, "optB88-vdW": 0.55, "RPBE": 0.49}, {"member": "Ir(211)", "rev-vdW-DF2": 0.38, "r²SCAN+rVV10": 0.32, "optB88-vdW": 0.41, "RPBE": 0.38}, {"member": "Mo₅Si₃(110)", "rev-vdW-DF2": 0.7, "r²SCAN+rVV10": 0.73, "optB88-vdW": 0.69, "RPBE": 0.51}, {"member": "NiSi(010)", "note": "CHCHCHCHC* moves an atom of the slab by 1.04 Å, so it doesn't simply lie on the face as that was cut. CCHCHCHC* moves an atom of the slab by 1.0 Å, so it doesn't simply lie on the face as that was cut.", "rev-vdW-DF2": 1.36, "r²SCAN+rVV10": 1.44, "optB88-vdW": 1.38, "RPBE": 1.23}, {"member": "Pt(111)", "rev-vdW-DF2": 0.6, "r²SCAN+rVV10": 0.57, "optB88-vdW": 0.63, "RPBE": 0.58}, {"member": "Rh(111)", "rev-vdW-DF2": 0.39, "r²SCAN+rVV10": 0.35, "optB88-vdW": 0.42, "RPBE": 0.37}, {"member": "Ru(0001)", "rev-vdW-DF2": 0.15, "r²SCAN+rVV10": 0.15, "optB88-vdW": 0.17, "RPBE": 0.15}, {"member": "Ru(10-11)", "rev-vdW-DF2": 0.39, "r²SCAN+rVV10": 0.41, "optB88-vdW": 0.38, "RPBE": 0.35}, {"member": "Ru(10-15)", "rev-vdW-DF2": 0.06, "r²SCAN+rVV10": 0.06, "optB88-vdW": 0.07, "RPBE": 0.07}, {"member": "RuAl(110)", "rev-vdW-DF2": 0.01, "r²SCAN+rVV10": 0.01, "optB88-vdW": 0.03, "RPBE": 0.02}, {"member": "hexagonal MoSi₂(10-11)", "rev-vdW-DF2": 1.86, "r²SCAN+rVV10": 1.93, "optB88-vdW": 1.9, "RPBE": 1.86}, {"member": "γ-TiAl(110)", "rev-vdW-DF2": 0.34, "r²SCAN+rVV10": 0.34, "optB88-vdW": 0.36, "RPBE": 0.38}, {"member": "θ-CuAl₂(001)", "rev-vdW-DF2": 0.89, "r²SCAN+rVV10": 0.98, "optB88-vdW": 0.88, "RPBE": 0.88}, {"member": "θ-CuAl₂(101)", "note": "The top moves an atom of the slab by 0.82 Å, so it doesn't simply lie on the face as that was cut.", "rev-vdW-DF2": 1.3, "r²SCAN+rVV10": 1.32, "optB88-vdW": 1.31, "RPBE": 1.14}], "agreement": {"margin": 0.05, "all methods but RPBE": {"on_each_member's_sign": {"agree": 14, "disagree": 0, "too_close_to_tell": 1}, "on_each_pair's_order": {"agree": 94, "disagree": 3, "too_close_to_tell": 8}}, "all methods": {"on_each_member's_sign": {"agree": 14, "disagree": 0, "too_close_to_tell": 1}, "on_each_pair's_order": {"agree": 92, "disagree": 4, "too_close_to_tell": 9}}, "r²SCAN+rVV10 against rev-vdW-DF2": {"on_each_member's_sign": {"agree": 14, "disagree": 0, "too_close_to_tell": 1}, "on_each_pair's_order": {"agree": 94, "disagree": 3, "too_close_to_tell": 8}, "mean_difference": 0.0207, "mean_absolute_difference_as_percent_of_the_mean_size": 6.8, "mean_absolute_difference_in_changes_between_members_as_percent_of_their_mean_size": 11.2}, "optB88-vdW against rev-vdW-DF2": {"on_each_member's_sign": {"agree": 14, "disagree": 0, "too_close_to_tell": 1}, "on_each_pair's_order": {"agree": 98, "disagree": 0, "too_close_to_tell": 7}, "mean_difference": 0.0147, "mean_absolute_difference_as_percent_of_the_mean_size": 3.3, "mean_absolute_difference_in_changes_between_members_as_percent_of_their_mean_size": 3.4}, "RPBE against rev-vdW-DF2": {"on_each_member's_sign": {"agree": 14, "disagree": 0, "too_close_to_tell": 1}, "on_each_pair's_order": {"agree": 96, "disagree": 1, "too_close_to_tell": 8}, "mean_difference": -0.0367, "mean_absolute_difference_as_percent_of_the_mean_size": 7.3, "mean_absolute_difference_in_changes_between_members_as_percent_of_their_mean_size": 11.8}}}]}